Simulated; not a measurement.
{"formula": "Ni8Rh2Ge", "space_group": "C2/m", "property": "magnetic ground state among collinear orders", "method": {"name": "r²SCAN", "program": "dft", "known_error": "On metals of V to Ni other than oxides and halides in our tests, it told rightly whether a magnet has a net moment or is an antiferromagnet in 82 of 96, made strong magnets' net moments 14% too large on average, and gave moments to 13 of 22 that have no magnetic order. Its competing phases and elements may have used any of our builds. Put on one zero, their energies agreed within 0.13 meV per atom in nine of ten, but about one magnetic run in fifty ended in another state."}, "notes": ["The moments are spins alone, and a site's is that within a sphere whose radius is about 0.4 of its atom's shortest bond.", "A label such as Ni1 counts that element's sites, in the structure's order.", "Moments that are too large can reverse the polarisation's sign, as they do in iron.", "In our tests r²SCAN made most magnetic metals' net moments too large, a few by over half. A weak moment can be several times too large, and even a large one may not be real."], "caution": "Some of these results are doubtful; see the notes after them.", "values": {"magnetic_order": "ferromagnetic", "kind_of_order_is_decided_in_this_method": true, "net_moment_μB_per_formula_unit": 5.93, "magnetisation_T": 0.55, "site_moments_μB": {"Ni1": 0.74, "Ni2": 0.7, "Ni3": 0.53, "Ni4": 0.58, "Rh": 0.67}, "spin_polarisation_at_fermi_level_percent": -49, "list_of_orders": [{"order": "parallel spins", "energy_meV_per_magnetic_atom": 0}, {"order": "spins opposed in all of the Ni1–Ni1 pairs at 2.48 Å, half of the Ni3–Ni4 pairs at 2.51 Å, none of the Ni2–Ni2 pairs at 2.54 Å and none of the Rh–Rh pairs at 2.61 Å", "energy_meV_per_magnetic_atom": 15.1}, {"order": "spins opposed in none of the Ni1–Ni1 pairs at 2.48 Å, half of the Ni3–Ni4 pairs at 2.51 Å and none of the Rh–Rh pairs at 2.61 Å (0.4 to 0.7 μB on only 3/4 of the Ni)", "energy_meV_per_magnetic_atom": 22}]}, "structure": {"cell": {"a": 12.871, "b": 3.573, "c": 5.676, "beta": 105.8}, "sites": [["Ni", "4i", 0.0878, 0, 0.4496], ["Ni", "4i", 0.1799, 0, 0.9131], ["Ni", "4i", 0.3667, 0, 0.8225], ["Ni", "4i", 0.4554, 0, 0.2756], ["Rh", "4i", 0.276, 0, 0.3584], ["Ge", "2a", 0, 0, 0]], "relaxed_in": "r²SCAN", "starting_structure": "a calculated one from the Alexandria database"}, "ground_state": {"method": "r²SCAN", "program": "dft", "energy_above_hull_meV_per_atom": 74}, "notes_on_the_results": {"notes": ["By their coarse meshes of k-points, the list's energies can be several meV off.", "The polarisation is averaged over about 0.1 eV, and is negative since it favours the minority spin.", "This is the lowest state found from 46 collinear starts. The list's distances and energies, per Ni or Rh atom, are from rougher runs with fewer k-points, on the structure relaxed from parallel spins. With the two compared states relaxed and with the full k-points, the best other state lies 14.2 meV per Ni or Rh atom higher. The list leaves out further states, from +24 up.", "The ground state leaves out spin–orbit coupling, which is strong on Rh, and can change or remove the moments, and with them the order and any gap."]}}